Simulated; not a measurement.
{"formula": "Ti5AuIn2", "space_group": "I4/mmm", "property": "relaxed structure and formation energy", "method": {"name": "r²SCAN", "program": "our DFT code", "known_error": "On alloys and other crystals with few anions or none in our tests, it missed measured formation enthalpies by 0.05 eV per atom and volumes by 1.5% on average. Its competing phases and elements may have used any of our builds. Put on one zero, their energies agreed within 0.13 meV per atom in nine of ten, but about one magnetic run in fifty ended in another state."}, "notes": ["A learned potential took the relaxation's first steps, and DFT finished it. No distortion of lower symmetry was looked for, except any that an order of spins or orbitals brings, so the crystal may be unstable against one.", "The values with spin–orbit coupling rest on a further run, with no atom moved and the spins started along c. All the others leave it out. In our tests on six compounds, our DFT code and VASP differed by 0.01 eV per atom on average in the coupling's effect on the formation energy.", "The hull is built from a list of measured and predicted phases of these elements, in the same method. Most of those were relaxed by a learned potential and then loosely by DFT, which in a few left the potential's cell as it was.", "In our tests the cohesive energies of 22 transition metals missed by 0.4 eV per atom on average, and a compound carries its elements' errors in proportion.", "The states at the Fermi level are averaged over about 0.1 eV.", "A label such as Ti1 counts that element's sites, in the structure's order.", "The formation energy is relative to ω-Ti (lower in r²SCAN than its usual form), fcc Au and tetragonal In.", "Our list of phases has no other structure of this formula, so none was compared.", "r²SCAN can give a metal moments that are too large, or that the real one lacks, and can choose the wrong order."], "structure": {"cell": {"a": 4.11, "c": 17.17}, "sites": [["Ti", "2a", 0, 0, 0], ["Ti", "8g", 0, 0.5, 0.1191], ["Au", "2b", 0, 0, 0.5], ["In", "4e", 0, 0, 0.2506]], "relaxed_in": "r²SCAN", "before_relaxation": {"source": "a calculated one from the Alexandria database", "space_group": "I4/mmm", "cell": {"a": 4.112, "c": 17.123}, "sites": [["Ti", "2a", 0, 0, 0], ["Ti", "8g", 0, 0.5, 0.1186], ["Au", "2b", 0, 0, 0.5], ["In", "4e", 0, 0, 0.2502]]}}, "values": {"formation_energy_eV_per_atom": -0.253, "energy_above_hull_meV_per_atom": 72, "cohesive_energy_eV_per_atom": 4.21, "band_gap_eV": 0.0, "states_at_fermi_level_per_eV_per_atom": 0.75, "unenhanced_sommerfeld_coefficient_mJ_per_K2_per_mol_of_atoms": 1.76, "density_g_per_cm3": 7.63, "volume_Å3_per_atom": 18.13, "magnetic_order": "antiferromagnetic", "kind_of_order_is_decided_in_this_method": true, "net_moment_μB_per_formula_unit": 0.0, "formation_energy_with_spin_orbit_eV_per_atom": -0.271, "band_gap_with_spin_orbit_eV": 0.0, "states_at_fermi_level_with_spin_orbit_per_eV_per_atom": 0.74, "dimensions_of_bonding": 3, "is_polar": false, "nearest_neighbours_Å": {"Ti–Au": 2.9, "Ti–Ti": 2.9, "In–In": 2.91}, "neighbours": {"Ti1": "8 Ti at 2.90 Å and 4 Au at 2.91 Å [cuboctahedron]", "Ti2": "6 Ti (2 at 2.90 and 4 at 2.91 Å), 2 Au at 2.90 Å and 4 In (2 at 3.04 and 2 at 3.05 Å) [cuboctahedron]", "Au": "12 Ti (8 at 2.90 and 4 at 2.91 Å) [cuboctahedron]", "In": "4 In at 2.91 Å and 8 Ti (4 at 3.04 and 4 at 3.05 Å) [cuboctahedron]"}, "lowest_mixture_of_other_formulas": [{"formula": "Ti3Au", "space_group": "Pm-3n", "share_of_atoms": 0.5, "formation_energy_eV_per_atom": -0.387, "structure_is_from": "the Materials Project"}, {"formula": "TiIn", "space_group": "P4/mmm", "share_of_atoms": 0.5, "formation_energy_eV_per_atom": -0.263, "structure_is_from": "the Materials Project"}], "energy_above_that_mixture_meV_per_atom": 72}, "run_times": {"relaxation_and_ground_state": ["The learned potential PET-MAD, first guess at the structure, which DFT may not use (8 atoms): 12 s on 4 vCPUs (AMD EPYC).", "Our DFT code, r²SCAN single point, 9 runs (8 atoms): from 7 s (64 k-points, spin-polarised) to 85 s (576 k-points, spin-polarised) on 4 vCPUs, summing to 5.2 min.", "Our DFT code, r²SCAN single point, 8 runs (16 atoms, spin-polarised): from 16 s (196 k-points, light settings) to 58 s (200 k-points, light settings) on 16 vCPUs (Intel Xeon), summing to 4.6 min.", "Our DFT code, r²SCAN relaxation (8 atoms, 243 k-points, spin-polarised, 5 steps): 20 s on 16 vCPUs (AMD EPYC).", "Our DFT code, r²SCAN single point, 3 runs (8 atoms, spin-polarised): from 18 s (400 k-points, light settings) to 44 s (392 k-points, light settings) on 4 vCPUs, summing to 93 s.", "Our DFT code, r²SCAN relaxation, 3 runs (spin-polarised): from 19 s (8 atoms, 243 k-points, 5 steps) to 97 s (16 atoms, 160 k-points, 5 steps) on 16 vCPUs (Intel Xeon), summing to 2.3 min.", "Our DFT code, r²SCAN single point with band energies (16 atoms, 288 k-points, bands at 103 k-points, spin-polarised): 29 s on 16 vCPUs (Intel Xeon).", "Our DFT code, r²SCAN single point with density of states (16 atoms, 98 k-points, 784-point k-mesh for the density of states, spin-polarised): 14 s on 16 vCPUs (AMD EPYC).", "Our DFT code, r²SCAN+SOC single point with density of states (16 atoms, 98 k-points, 784-point k-mesh for the density of states): 3.2 min on 16 vCPUs (Intel Xeon).", "Together these used 3.4 vCPU-hours."]}}